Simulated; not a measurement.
{"formula": "CdTiTeO6", "space_group": "P-31c", "property": "refractive index and optical absorption", "method": {"name": "r²SCAN by independent particles, moved to HSE06's gap, without excitons, local fields, phonons or spin–orbit coupling", "program": "dft", "known_error": "In our tests on 54 crystals with direct gaps over 1.2 eV, it missed the refractive index measured below the gap by 3% on average, while Abbe numbers were about a quarter too high, and absorption near the edge was often only half the measured."}, "notes": ["If p, d or f levels of Te form a band edge, spin–orbit coupling mixes them, which can brighten a weak or forbidden transition, though not one that parity forbids.", "The onsets share the error of HSE06's gap. In our tests on 25 oxides of early transition metals to which it gave 2 to 4 eV, HSE06 missed the measured gap, mostly an edge of absorption, by 0.4 eV on average, and was usually too wide.", "The remaining notes are on the crystal's structure and ground state.", "The gap in r²SCAN is typically 20 to 30% too narrow, by our tests."], "values": {"refractive_index_at_long_wavelengths": 2.04, "electronic_permittivity": 4.17, "refractive_index_at_589_nm": 2.1, "refractive_index_at_589_nm_by_polarisation": {"across c": 2.14, "along c": 2.0}, "birefringence_at_long_wavelengths": 0.135, "birefringence_at_589_nm": 0.148, "abbe_number": 27, "onset_of_direct_absorption_at_1_per_μm_eV": 4.49, "onset_above_band_gap_eV": 0.53, "onset_of_direct_absorption_at_10_per_μm_eV": 4.97, "direct_absorption_at_589_nm_per_μm": 0, "efficiency_of_an_ideal_solar_cell_0.5_μm_thick_by_direct_absorption_percent": 0.0}, "structure": {"cell": {"a": 5.162, "c": 9.61}, "sites": [["Cd", "2b", 0, 0, 0], ["Ti", "2c", "1/3", "2/3", 0.25], ["Te", "2d", "2/3", "1/3", 0.25], ["O", "12i", 0.0059, 0.3727, 0.6401]], "relaxed_in": "r²SCAN", "starting_structure": "a calculated one from the Alexandria database"}, "ground_state": {"method": "r²SCAN", "program": "dft", "energy_above_hull_meV_per_atom": 0, "magnetic_order": "none"}, "notes_on_the_results": {"notes": ["Every transition is moved up by 1.19 eV, which makes the least direct gap 4.33 eV, as in HSE06. The band gap in HSE06 is 3.96 eV, and without phonons nothing is absorbed between the two.", "The transition across r²SCAN's least direct gap, at Γ, is forbidden or nearly so: its Kane energy 2|p|²/m is under 0.01 eV. The first transition at that point whose mean Kane energy is 1 eV or more lies 0.67 eV higher.", "The polarisations' onsets lie close together: their spread, from where one reaches 1 per μm to where all do, is 0.02 eV.", "Up to 11 eV, the mean ε₂, smoothed by 0.1 eV, has peaks of 4.9 at 5.4 eV, 4.9 at 5.9 eV, 4.3 at 8.3 eV and 4.8 at 9.0 eV."]}, "run_times": {"this_property": ["HSE06 single point with band energies (18 atoms, 48 k-points, bands at 2 k-points): 23 s on 16 vCPUs (Intel Xeon).", "r²SCAN single point with independent-particle optics (18 atoms, 75 k-points, 144 bands, k·p interpolation between the k-points): 45 s on 4 vCPUs (Intel Xeon).", "r²SCAN single point with independent-particle optics (18 atoms, 75 k-points, 1 k-point for the optics, 38 empty bands): 12 s on 4 vCPUs (Intel Xeon).", "Together these used 9.9 vCPU-minutes."]}}